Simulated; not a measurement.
{"material": "amorphous SiO₂/largely crystalline HfO₂ with an oxide layer of Y, at 3.6×10¹⁴ cations/cm²", "family": "thinner and thicker dipole layers between amorphous silica and largely crystalline hafnia", "design": {"dopant": "Y", "codopant": null, "share": 50, "cations": 4}, "added_cations_1e14_per_cm2": {"Y": 3.63}, "method": "Learned potentials made this structure. NEP89 quenched the two films, and PET-MAD relaxed them, and then, with every mass set to 25 u, melted the middle of the stack at 5000 K, held it at 3200 K for 4.5 ps, cooled it to 1400 K in 9 ps and then to 100 K, and relaxed it. r²SCAN at 500 eV (PAW, Γ point, dipole correction) then relaxed it for up to 12 steps, towards 0.12 eV/Å. Atoms tagged 0 stayed where the potentials put them, and those tagged 2 moved as one body. The undoped stacks' and crystalline oxides' values were calculated beforehand in the DFT code, with the same PAW files. A threshold shift is the vacuum step of a blank, which is the same stack with a layer of HfO₂, less this stack's. The blank's layer has as many cations as this one. What HSE06 adds to the blank is taken from a blank with eight. No cell was tested for whether bonds still join the silica to the hafnia.", "check_against_measurements": "At this dose the method failed its check. With La, Al and Y, mean shifts from the blank were 0.165 V off, where predicting no shift gives 0.166, though the three came out in the measured order. From the stack with no layer, which wasn't the check's zero, they were 0.05 V off. The measured values were interpolated or scaled from other doses, and the other elements and quantities are unchecked at this one. Measured with Y alone, in other stacks: −0.14 V for 0.1 nm of its oxide, and −0.22 V for 0.7 nm (Zheng et al., IEEE Transactions on Electron Devices, 2022).", "limits": "There is no silicon channel, gate metal or fixed charge, and the layer was put at the interface by hand. The potentials have no explicit long-range electrostatics. PET-MAD's energies favour large dipoles more than r²SCAN's do, so it probably exaggerates differences between layers. The slab's free faces can set its gap. The melt's height is fixed by an assumed volume for each oxide, which the added thickness mostly repeats.", "note": "This is one small glass. Its step scatters from glass to glass by 0.6 to 1.2 V, depending on the layer, so only the mean of many is a prediction. A state's shares are as the DFT code divides it among the atoms, and another division would give other shares.", "zero_of_the_shifts": "The blank only adds HfO₂ to HfO₂, which should shift nothing, yet its vacuum step lies 0.21 ± 0.05 V from that of the stack with no layer, for an unknown cause. So the zero of these shifts is unsure by about that much, and those from the blank were mostly more negative than the measured ones. This layer's mean shift is negative from the blank and positive from the stack with no layer, so the calculation doesn't show which way it moves a threshold.", "threshold_shift_of_all_cells_V": {"mean": -0.165, "standard_error": 0.071, "cells": 128, "mean_from_the_stack_with_no_layer": 0.048}, "r2SCAN": {"vacuum_step_hafnia_less_silica_eV": -1.398, "slab_gap_eV": 3.729, "highest_filled_state_shares": {"O": 0.95, "Si": 0.02, "Hf": 0.0, "Y": 0.02}, "lowest_empty_state_shares": {"O": 0.4, "Si": 0.0, "Hf": 0.6, "Y": 0.0}, "threshold_shift_V": 0.591, "largest_force_left_eV_per_angstrom": 0.098, "dopants": {"Y": {"effective_coordination_number": 4.56, "oxygen_bond_angstrom": 2.223, "share_of_its_oxygens_on_Si": 0.53, "share_of_its_oxygens_on_Hf": 0.47}}, "Si_O_Si_bridges": 43, "oxygens_on_one_Si": 10, "O_O_bonds": 0}, "HSE06_on_that_structure": {"vacuum_step_hafnia_less_silica_eV": -1.549, "slab_gap_eV": 4.758}, "structure_from_the_learned_potentials": {"cell_angstrom": [10.5, 10.5, 28.0], "elements": "O Si Si O O Si Si O O Si O O Si O O O O O Si O O O O O O O O O Si O O Si O O O Si Si O O O Si O O O Si O O Si O O Si Si Si O Si O O O O Si O O Si Si Si O Si Si O O O O Hf Hf O Hf Hf O O O Hf Hf O O O O O O O O O O Hf O O O Hf Hf Hf O O O O O O Hf O Hf O O O O O O O O O Hf Hf Hf O O O Hf O O O Hf O O Hf Hf Hf O O Hf O O Hf O O Hf O Hf Y Y O Y O O O O O Y", "tags": "1000101111101001001100001010101011101111000010000101110001101010001001101211121122121222121222211212211122211212112222212111111212112122221111221111111111", "positions_angstrom": [[10.463, 0.346, 9.846], [2.773, 7.508, 6.176], [5.548, 6.995, 6.98], [3.584, 1.217, 7.921], [2.386, 2.093, 10.258], [3.217, 6.475, 8.686], [10.123, 4.893, 10.672], [1.622, 2.442, 12.925], [4.07, 0.058, 10.378], [4.692, 0.07, 11.949], [7.642, 2.582, 9.363], [2.497, 7.604, 7.776], [1.252, 1.124, 13.83], [8.548, 8.969, 6.018], [0.393, 4.509, 6.755], [1.033, 10.5, 12.577], [6.854, 7.806, 7.492], [10.115, 5.268, 9.118], [3.72, 1.412, 9.568], [4.874, 7.148, 14.6], [9.142, 8.653, 8.588], [6.147, 5.694, 6.218], [2.276, 0.732, 5.789], [8.913, 0.657, 7.555], [0.218, 3.432, 10.956], [10.33, 0.14, 5.411], [10.354, 1.119, 14.689], [8.212, 4.478, 7.462], [0.048, 10.187, 11.336], [4.796, 1.503, 5.639], [8.724, 5.351, 11.398], [2.027, 4.667, 6.708], [2.928, 6.684, 10.241], [7.77, 8.098, 11.12], [4.961, 2.379, 9.916], [0.05, 9.358, 9.009], [6.156, 3.319, 9.488], [2.828, 2.181, 18.739], [3.919, 9.488, 12.806], [2.463, 6.828, 12.872], [6.69, 4.342, 6.919], [7.545, 0.778, 5.295], [4.416, 7.71, 6.024], [2.776, 3.269, 6.299], [7.585, 9.674, 11.142], [5.593, 3.934, 8.061], [2.401, 5.958, 5.74], [9.656, 5.201, 7.57], [9.346, 6.672, 6.959], [6.302, 10.209, 11.917], [8.824, 0.057, 6.023], [1.768, 3.044, 11.414], [2.249, 6.018, 11.559], [0.401, 8.685, 10.554], [1.202, 10.078, 6.116], [2.55, 5.073, 8.197], [4.798, 6.534, 8.34], [0.571, 6.024, 11.376], [2.596, 4.428, 11.523], [6.364, 1.635, 6.052], [6.394, 4.449, 10.601], [6.475, 1.238, 7.634], [7.216, 4.833, 11.926], [3.366, 1.736, 6.406], [7.773, 1.135, 8.617], [0.888, 9.844, 7.707], [5.541, 5.839, 14.013], [8.456, 7.984, 7.284], [6.737, 3.186, 5.807], [1.991, 7.036, 15.902], [7.619, 10.491, 9.73], [1.851, 8.677, 5.523], [2.979, 5.995, 17.352], [4.561, 2.206, 22.279], [4.338, 2.011, 16.717], [7.979, 3.271, 18.625], [1.013, 8.693, 18.514], [2.81, 1.058, 22.703], [6.231, 2.108, 18.652], [10.111, 7.542, 17.634], [2.808, 10.124, 21.176], [6.313, 10.122, 21.174], [10.001, 7.479, 14.349], [4.56, 3.459, 20.698], [4.635, 4.532, 13.889], [6.313, 8.749, 22.644], [9.811, 8.748, 22.656], [8.072, 8.711, 20.693], [4.34, 9.936, 16.909], [2.808, 6.31, 22.705], [6.336, 9.647, 18.896], [4.561, 0.735, 20.889], [9.808, 4.868, 21.18], [8.06, 5.987, 20.885], [6.312, 1.057, 22.702], [2.76, 10.015, 18.982], [8.203, 8.76, 18.435], [4.56, 7.457, 22.276], [1.141, 3.517, 18.515], [1.052, 8.711, 20.693], [8.063, 3.461, 20.696], [9.872, 9.876, 19.048], [2.632, 7.482, 18.673], [6.691, 2.194, 15.272], [1.06, 0.738, 20.887], [2.807, 4.87, 21.183], [4.559, 5.984, 20.89], [4.538, 3.236, 18.506], [6.25, 4.667, 19.037], [6.312, 3.499, 22.651], [0.844, 1.926, 17.287], [8.063, 0.738, 20.884], [6.717, 5.472, 15.159], [9.678, 4.752, 15.127], [1.059, 3.46, 20.7], [2.806, 8.75, 22.644], [6.31, 6.309, 22.703], [8.063, 2.205, 22.278], [6.31, 4.871, 21.18], [6.295, 5.745, 17.218], [4.562, 8.709, 20.693], [4.798, 7.144, 17.471], [4.495, 4.637, 17.005], [7.943, 3.818, 14.994], [9.054, 10.032, 11.976], [8.251, 9.848, 16.749], [9.8, 4.195, 19.063], [8.062, 7.457, 22.276], [1.241, 4.91, 17.084], [9.806, 3.497, 22.654], [9.957, 0.59, 16.572], [2.731, 0.819, 17.18], [1.057, 7.458, 22.277], [2.864, 4.701, 19.06], [9.807, 6.305, 22.705], [9.811, 10.119, 21.178], [9.81, 1.054, 22.705], [1.058, 5.985, 20.889], [4.426, 8.771, 18.524], [7.476, 7.058, 17.992], [8.629, 1.813, 17.449], [0.032, 6.406, 15.897], [2.81, 3.5, 22.655], [1.06, 2.204, 22.282], [6.388, 0.785, 16.942], [9.452, 7.467, 12.298], [2.48, 0.927, 14.899], [4.55, 2.497, 14.431], [7.769, 4.33, 17.005], [4.564, 1.531, 12.602], [6.479, 6.073, 12.662], [1.122, 9.876, 16.876], [7.554, 3.719, 13.019], [3.139, 8.253, 14.259]]}, "structure_after_r2SCAN": {"cell_angstrom": [10.5, 10.5, 28.0], "elements": "O Si Si O O Si Si O O Si O O Si O O O O O Si O O O O O O O O O Si O O Si O O O Si Si O O O Si O O O Si O O Si O O Si Si Si O Si O O O O Si O O Si Si Si O Si Si O O O O Hf Hf O Hf Hf O O O Hf Hf O O O O O O O O O O Hf O O O Hf Hf Hf O O O O O O Hf O Hf O O O O O O O O O Hf Hf Hf O O O Hf O O O Hf O O Hf Hf Hf O O Hf O O Hf O O Hf O Hf Y Y O Y O O O O O Y", "tags": "1000101111101001001100001010101011101111000010000101110001101010001001101211121122121222121222211212211122211212112222212111111212112122221111221111111111", "positions_angstrom": [[10.416, 0.332, 9.834], [2.773, 7.508, 6.176], [5.548, 6.995, 6.98], [3.584, 1.217, 7.921], [2.406, 2.017, 10.231], [3.217, 6.475, 8.686], [10.181, 4.844, 10.643], [1.586, 2.431, 12.863], [4.076, -0.034, 10.33], [4.653, -0.04, 11.912], [7.653, 2.581, 9.354], [2.497, 7.604, 7.776], [1.186, 1.081, 13.688], [8.548, 8.969, 6.018], [0.393, 4.509, 6.755], [1.041, 10.467, 12.46], [6.854, 7.806, 7.492], [10.115, 5.268, 9.118], [3.746, 1.35, 9.558], [5.033, 6.872, 14.602], [9.142, 8.653, 8.588], [6.147, 5.694, 6.218], [2.276, 0.732, 5.789], [8.913, 0.657, 7.555], [0.243, 3.37, 10.872], [10.33, 0.14, 5.411], [10.244, 1.027, 14.47], [8.212, 4.478, 7.462], [-0.001, 10.13, 11.298], [4.796, 1.503, 5.639], [8.759, 5.261, 11.315], [2.027, 4.667, 6.708], [2.924, 6.688, 10.239], [7.682, 8.081, 11.022], [4.997, 2.304, 9.917], [0.05, 9.358, 9.009], [6.148, 3.283, 9.455], [2.799, 1.806, 18.373], [3.976, 9.316, 12.774], [2.556, 6.723, 12.883], [6.69, 4.342, 6.919], [7.545, 0.778, 5.295], [4.416, 7.71, 6.024], [2.776, 3.269, 6.299], [7.537, 9.654, 11.106], [5.593, 3.934, 8.061], [2.401, 5.958, 5.74], [9.656, 5.201, 7.57], [9.346, 6.672, 6.959], [6.287, 10.214, 11.919], [8.824, 0.057, 6.023], [1.786, 3.0, 11.346], [2.277, 5.976, 11.55], [0.386, 8.652, 10.524], [1.202, 10.078, 6.116], [2.55, 5.073, 8.197], [4.798, 6.534, 8.34], [0.594, 5.978, 11.384], [2.604, 4.384, 11.416], [6.364, 1.635, 6.052], [6.362, 4.481, 10.49], [6.475, 1.238, 7.634], [7.26, 4.726, 11.784], [3.366, 1.736, 6.406], [7.773, 1.135, 8.617], [0.888, 9.844, 7.707], [5.598, 5.623, 13.794], [8.456, 7.984, 7.284], [6.737, 3.186, 5.807], [1.973, 6.697, 15.647], [7.587, 10.494, 9.718], [1.851, 8.677, 5.523], [2.959, 5.566, 17.012], [4.523, 1.808, 21.878], [4.374, 1.495, 16.45], [7.95, 2.875, 18.235], [0.985, 8.293, 18.115], [2.772, 0.66, 22.302], [6.23, 1.693, 18.287], [10.064, 7.132, 17.322], [2.769, 9.726, 20.774], [6.275, 9.724, 20.773], [9.905, 7.295, 14.202], [4.522, 3.061, 20.296], [4.612, 4.421, 13.473], [6.274, 8.351, 22.243], [9.772, 8.35, 22.254], [8.033, 8.313, 20.291], [4.12, 9.352, 16.407], [2.77, 5.912, 22.303], [6.271, 9.242, 18.458], [4.522, 0.336, 20.487], [9.77, 4.47, 20.779], [8.022, 5.589, 20.483], [6.273, 0.659, 22.301], [2.723, 9.625, 18.605], [8.165, 8.355, 18.041], [4.522, 7.059, 21.875], [1.104, 3.121, 18.149], [1.014, 8.313, 20.291], [8.024, 3.063, 20.294], [9.839, 9.512, 18.618], [2.577, 7.078, 18.322], [6.622, 1.913, 14.953], [1.021, 0.34, 20.486], [2.769, 4.472, 20.781], [4.521, 5.586, 20.488], [4.533, 2.805, 18.13], [6.219, 4.25, 18.625], [6.274, 3.101, 22.249], [0.744, 1.454, 17.088], [8.024, 0.34, 20.482], [6.733, 4.995, 14.848], [9.717, 4.449, 14.7], [1.021, 3.061, 20.299], [2.768, 8.352, 22.242], [6.272, 5.911, 22.301], [8.024, 1.806, 21.876], [6.272, 4.473, 20.778], [6.278, 5.33, 16.83], [4.523, 8.311, 20.291], [4.774, 6.62, 17.324], [4.45, 4.151, 16.535], [8.041, 3.398, 14.677], [9.014, 9.968, 11.947], [8.212, 9.437, 16.36], [9.769, 3.798, 18.681], [8.024, 7.059, 21.874], [1.227, 4.476, 16.693], [9.768, 3.098, 22.252], [9.898, 0.172, 16.261], [2.662, 0.426, 16.848], [1.019, 7.06, 21.875], [2.849, 4.302, 18.675], [9.769, 5.907, 22.303], [9.772, 9.721, 20.776], [9.772, 0.656, 22.304], [1.02, 5.587, 20.487], [4.367, 8.352, 18.137], [7.459, 6.677, 17.517], [8.536, 1.427, 17.006], [0.026, 6.06, 15.568], [2.772, 3.101, 22.254], [1.021, 1.806, 21.881], [6.394, 0.401, 16.525], [9.33, 7.374, 12.183], [2.375, 0.836, 14.759], [4.499, 2.457, 14.314], [7.853, 3.99, 16.658], [4.393, 1.409, 12.543], [6.626, 6.0, 12.558], [1.096, 9.46, 16.454], [7.556, 3.481, 12.731], [3.318, 8.111, 14.317]]}, "run_times": ["melt and quench of 2 cells with the learned potential PET-MAD, 64 runs (154 atoms): 2,004 to 4,438 s each on 4 vCPUs (AMD EPYC, Intel Xeon).", "r²SCAN relaxation, 128 runs (154 atoms): 98 to 738 s each on 16 vCPUs (AMD EPYC, Intel Xeon).", "HSE06 single point, 4 runs (154 atoms): 364 to 607 s each on 16 vCPUs (AMD EPYC)."]}